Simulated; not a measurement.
{"material": "amorphous SiO₂/largely crystalline HfO₂ with an oxide layer of La", "family": "dipole layers between amorphous silica and largely crystalline hafnia", "design": {"dopant": "La", "codopant": null, "share": 50}, "added_cations_1e14_per_cm2": {"La": 7.26}, "method": "Learned potentials made this structure. NEP89 quenched the two films, and PET-MAD relaxed them, and then, with every mass set to 25 u, melted the middle of the stack at 5000 K, held it at 3200 K for 4.5 ps, cooled it to 1400 K in 9 ps and then to 100 K, and relaxed it. r²SCAN at 500 eV (PAW, Γ point, dipole correction) then relaxed it for up to 12 steps, towards 0.12 eV/Å. Atoms tagged 0 stayed where the potentials put them, and those tagged 2 moved as one body. The undoped stacks' and crystalline oxides' values were calculated beforehand in the DFT code, with the same PAW files. A threshold shift is the vacuum step of a blank, which is the same stack with a layer of HfO₂, less this stack's.", "check_against_measurements": "This method missed its check: for six elements, differences between mean shifts were 0.32 V off, where 0.25 was allowed and predicting no change gives 0.44. That supports a large change's direction, and not its size. The other quantities are unchecked.", "limits": "There is no silicon channel, gate metal or fixed charge, and the layer was put at the interface by hand. The potentials have no explicit long-range electrostatics. PET-MAD's energies favour large dipoles more than r²SCAN's do, so it probably exaggerates differences between layers. The slab's free faces can set its gap. The melt's height is fixed by an assumed volume for each oxide, which the added thickness mostly repeats.", "note": "This is one small glass. Its step scatters from glass to glass by 0.6 to 1.2 V, depending on the layer, so only the mean of many is a prediction. A state's shares are as the DFT code divides it among the atoms, and another division would give other shares.", "zero_of_the_shifts": "The blank only adds HfO₂ to HfO₂, which should shift nothing, yet its vacuum step lies 0.26 ± 0.05 V from that of the stack with no layer, for an unknown cause. So the zero of these shifts is unsure by about that much, and those from the blank were mostly more negative than the measured ones.", "threshold_shift_of_all_cells_V": {"mean": -0.573, "standard_error": 0.06, "cells": 127, "mean_from_the_stack_with_no_layer": -0.309}, "r2SCAN": {"vacuum_step_hafnia_less_silica_eV": -1.668, "slab_gap_eV": 3.925, "highest_filled_state_shares": {"O": 0.94, "Si": 0.01, "Hf": 0.02, "La": 0.03}, "lowest_empty_state_shares": {"O": 0.39, "Si": 0.0, "Hf": 0.59, "La": 0.01}, "threshold_shift_V": 0.317, "largest_force_left_eV_per_angstrom": 0.052, "dopants": {"La": {"effective_coordination_number": 5.35, "oxygen_bond_angstrom": 2.434, "share_of_its_oxygens_on_Si": 0.36, "share_of_its_oxygens_on_Hf": 0.67}}, "Si_O_Si_bridges": 41, "oxygens_on_one_Si": 14, "O_O_bonds": 0}, "structure_from_the_learned_potentials": {"cell_angstrom": [10.5, 10.5, 29.0], "elements": "O O O O Si O O Si O Si O Si O O O O O Si Si O O Si Si Si O Si O O O Si O O O Si Si O O O Si O Si O O Si O Si O O Si O O O O O Si O O O O O O Si O Si Si O O O Si O O Si O O Hf O O O O O Hf O Hf Hf O O O Hf Hf O Hf Hf O O Hf Hf O O O O O O O O O Hf O O Hf Hf O O O O O O O Hf O O O Hf Hf Hf O Hf Hf O O O Hf O O O Hf O O O Hf O Hf O Hf O O O O La La O O O O La La O O La La O O La O La", "tags": "11101010110011101010101001111111010100000111000000000001100111001111000111221212221211212222211111112212122121221211212111211122221221122111212211111111111111111111", "positions_angstrom": [[6.887, 6.286, 11.765], [7.649, 7.976, 9.662], [7.367, 1.767, 12.02], [5.884, 2.443, 5.318], [0.193, 4.144, 11.57], [0.564, 1.267, 5.233], [6.293, 8.814, 11.827], [8.22, 1.629, 8.118], [9.007, 5.955, 8.942], [4.311, 5.037, 10.165], [4.979, 0.571, 7.084], [3.121, 4.092, 7.501], [9.443, 3.091, 11.816], [0.705, 9.486, 9.623], [0.858, 6.918, 9.459], [8.508, 2.124, 5.079], [4.125, 4.007, 15.532], [9.2, 8.319, 5.696], [1.475, 8.286, 8.865], [8.0, 7.351, 5.09], [5.595, 0.98, 9.622], [5.835, 0.018, 8.337], [7.424, 7.757, 11.295], [1.862, 1.843, 8.596], [3.276, 1.653, 5.45], [4.415, 7.775, 8.864], [8.398, 2.105, 9.622], [3.285, 4.903, 8.905], [5.214, 3.644, 10.132], [9.473, 8.792, 13.292], [8.834, 8.086, 11.987], [3.861, 5.136, 11.715], [7.012, 6.582, 7.367], [10.299, 5.795, 9.888], [3.934, 6.487, 5.988], [3.013, 8.362, 9.417], [9.583, 1.3, 7.315], [5.411, 6.386, 5.294], [4.66, 1.943, 6.268], [0.157, 7.94, 5.046], [6.974, 6.236, 5.765], [3.194, 1.971, 9.521], [0.668, 1.575, 9.615], [8.708, 1.754, 11.165], [1.915, 0.639, 7.504], [9.534, 1.0, 5.712], [1.792, 3.168, 7.633], [2.84, 7.321, 5.129], [8.152, 7.243, 8.327], [7.395, 0.229, 7.93], [2.162, 9.77, 5.243], [4.149, 7.168, 7.43], [7.429, 4.682, 5.447], [3.195, 5.057, 6.213], [1.643, 8.293, 5.626], [4.489, 1.781, 11.876], [4.924, 6.586, 9.877], [9.048, 9.944, 5.444], [7.467, 2.858, 7.36], [9.617, 0.423, 11.236], [9.417, 7.873, 14.665], [4.616, 2.085, 10.302], [4.41, 3.12, 7.357], [1.981, 0.748, 5.858], [9.143, 2.421, 17.239], [1.282, 3.909, 12.672], [5.445, 9.003, 8.683], [10.324, 1.527, 16.597], [7.337, 3.072, 5.752], [9.196, 7.953, 7.298], [1.437, 8.235, 7.223], [0.62, 0.276, 10.612], [8.379, 5.879, 19.384], [2.285, 9.465, 17.944], [2.178, 0.552, 23.526], [0.425, 6.951, 23.95], [9.05, 2.047, 18.869], [2.181, 9.799, 21.942], [5.644, 8.014, 18.409], [5.679, 9.806, 21.938], [9.177, 0.553, 23.524], [5.678, 7.279, 22.139], [1.841, 7.991, 16.629], [5.678, 0.556, 23.522], [6.319, 9.366, 15.589], [9.382, 4.033, 17.548], [5.678, 2.029, 22.132], [3.376, 5.227, 16.876], [7.429, 8.393, 22.422], [7.429, 4.511, 23.895], [5.678, 5.806, 23.527], [0.43, 3.138, 22.424], [3.929, 4.51, 23.898], [1.647, 5.94, 16.081], [5.858, 7.529, 16.325], [9.207, 0.326, 19.968], [7.483, 8.383, 20.294], [5.914, 2.755, 14.181], [5.706, 6.651, 14.552], [4.492, 0.507, 19.222], [0.428, 4.508, 23.895], [9.179, 7.274, 22.129], [0.464, 3.64, 20.246], [7.431, 6.953, 23.949], [0.101, 7.445, 17.599], [7.429, 3.143, 22.421], [2.178, 7.272, 22.136], [3.368, 5.639, 18.991], [3.927, 8.391, 22.426], [9.076, 4.05, 19.665], [7.428, 9.761, 23.897], [0.427, 9.758, 23.892], [5.626, 2.852, 17.8], [2.178, 2.022, 22.134], [7.067, 0.576, 19.887], [3.852, 8.602, 20.372], [3.926, 6.951, 23.954], [5.691, 2.081, 19.541], [9.179, 2.025, 22.134], [5.634, 5.476, 17.184], [4.026, 3.133, 20.306], [2.398, 4.061, 19.672], [3.928, 3.142, 22.424], [9.039, 7.734, 18.862], [9.062, 9.728, 18.398], [1.942, 9.546, 19.874], [2.178, 5.802, 23.527], [5.678, 4.557, 21.94], [3.927, 1.702, 23.95], [3.929, 9.76, 23.899], [2.105, 10.156, 13.524], [7.427, 1.703, 23.947], [9.176, 9.802, 21.939], [0.336, 8.415, 20.241], [5.646, 9.458, 19.773], [9.179, 4.551, 21.938], [0.428, 1.7, 23.953], [2.519, 1.36, 14.574], [6.216, 3.621, 15.992], [0.726, 0.617, 19.831], [9.178, 5.804, 23.521], [7.277, 3.382, 20.297], [0.429, 8.388, 22.421], [2.18, 4.55, 21.942], [7.79, 2.118, 16.416], [8.535, 10.079, 13.727], [0.526, 9.043, 12.976], [2.041, 1.158, 16.814], [6.072, 0.251, 13.248], [0.53, 4.308, 9.95], [2.367, 3.49, 17.791], [7.964, 7.487, 17.082], [1.529, 9.492, 15.435], [5.792, 5.961, 19.512], [4.697, 7.253, 12.701], [3.754, 7.319, 16.514], [7.748, 4.626, 15.028], [3.354, 3.229, 13.389], [8.495, 9.834, 16.028], [1.766, 0.475, 11.706], [9.934, 5.641, 11.524], [9.556, 5.943, 15.886], [3.863, 9.354, 13.321], [7.27, 4.176, 12.811]]}, "structure_after_r2SCAN": {"cell_angstrom": [10.5, 10.5, 29.0], "elements": "O O O O Si O O Si O Si O Si O O O O O Si Si O O Si Si Si O Si O O O Si O O O Si Si O O O Si O Si O O Si O Si O O Si O O O O O Si O O O O O O Si O Si Si O O O Si O O Si O O Hf O O O O O Hf O Hf Hf O O O Hf Hf O Hf Hf O O Hf Hf O O O O O O O O O Hf O O Hf Hf O O O O O O O Hf O O O Hf Hf Hf O Hf Hf O O O Hf O O O Hf O O O Hf O Hf O Hf O O O O La La O O O O La La O O La La O O La O La", "tags": "11101010110011101010101001111111010100000111000000000001100111001111000111221212221211212222211111112212122121221211212111211122221221122111212211111111111111111111", "positions_angstrom": [[6.783, 6.317, 11.714], [7.62, 7.992, 9.635], [7.3, 1.782, 11.994], [5.884, 2.443, 5.318], [0.098, 4.192, 11.583], [0.564, 1.267, 5.233], [6.201, 8.841, 11.744], [8.22, 1.629, 8.118], [8.992, 5.954, 8.932], [4.298, 5.04, 10.127], [4.979, 0.571, 7.084], [3.121, 4.092, 7.501], [9.375, 3.112, 11.807], [0.681, 9.509, 9.603], [0.836, 6.94, 9.472], [8.508, 2.124, 5.079], [3.809, 4.1, 15.455], [9.2, 8.319, 5.696], [1.453, 8.302, 8.861], [8.0, 7.351, 5.09], [5.596, 0.989, 9.615], [5.835, 0.018, 8.337], [7.34, 7.778, 11.254], [1.862, 1.843, 8.596], [3.276, 1.653, 5.45], [4.394, 7.791, 8.853], [8.371, 2.134, 9.614], [3.259, 4.908, 8.895], [5.217, 3.658, 10.107], [9.41, 8.84, 13.209], [8.745, 8.085, 11.953], [3.796, 5.122, 11.654], [7.012, 6.582, 7.367], [10.273, 5.817, 9.891], [3.934, 6.487, 5.988], [2.994, 8.37, 9.421], [9.583, 1.3, 7.315], [5.411, 6.386, 5.294], [4.66, 1.943, 6.268], [0.157, 7.94, 5.046], [6.974, 6.236, 5.765], [3.189, 1.977, 9.509], [0.632, 1.602, 9.573], [8.653, 1.773, 11.157], [1.915, 0.639, 7.504], [9.534, 1.0, 5.712], [1.792, 3.168, 7.633], [2.84, 7.321, 5.129], [8.152, 7.243, 8.327], [7.395, 0.229, 7.93], [2.162, 9.77, 5.243], [4.149, 7.168, 7.43], [7.429, 4.682, 5.447], [3.195, 5.057, 6.213], [1.643, 8.293, 5.626], [4.443, 1.789, 11.836], [4.899, 6.589, 9.85], [9.048, 9.944, 5.444], [7.467, 2.858, 7.36], [9.56, 0.443, 11.194], [9.385, 7.957, 14.606], [4.612, 2.094, 10.273], [4.41, 3.12, 7.357], [1.981, 0.748, 5.858], [8.774, 2.476, 17.087], [1.15, 4.017, 12.728], [5.423, 9.013, 8.685], [9.969, 1.541, 16.537], [7.337, 3.072, 5.752], [9.196, 7.953, 7.298], [1.437, 8.235, 7.223], [0.563, 0.311, 10.572], [7.946, 5.931, 19.173], [1.822, 9.545, 17.829], [1.649, 0.607, 23.37], [-0.104, 7.006, 23.794], [8.54, 2.122, 18.709], [1.652, 9.854, 21.785], [5.179, 8.172, 18.207], [5.15, 9.861, 21.782], [8.648, 0.608, 23.368], [5.149, 7.334, 21.983], [1.453, 8.09, 16.472], [5.149, 0.611, 23.366], [6.098, 9.474, 15.414], [9.05, 4.077, 17.41], [5.149, 2.084, 21.976], [3.028, 5.346, 16.758], [6.9, 8.448, 22.266], [6.9, 4.565, 23.739], [5.148, 5.86, 23.37], [-0.1, 3.193, 22.268], [3.4, 4.564, 23.742], [1.258, 6.017, 16.032], [5.515, 7.674, 16.178], [8.653, 0.46, 19.863], [6.912, 8.356, 20.143], [5.663, 2.937, 14.054], [5.36, 6.722, 14.45], [4.09, 0.626, 18.863], [-0.101, 4.563, 23.739], [8.65, 7.329, 21.973], [-0.019, 3.71, 20.092], [6.902, 7.008, 23.792], [-0.312, 7.614, 17.482], [6.9, 3.198, 22.265], [1.649, 7.326, 21.979], [2.96, 5.711, 18.858], [3.398, 8.446, 22.269], [8.603, 4.105, 19.508], [6.899, 9.815, 23.74], [-0.102, 9.813, 23.736], [5.34, 3.052, 17.705], [1.649, 2.076, 21.978], [6.551, 0.671, 19.85], [3.339, 8.734, 20.208], [3.397, 7.006, 23.798], [5.213, 2.199, 19.388], [8.65, 2.079, 21.978], [5.279, 5.635, 17.056], [3.491, 3.148, 20.146], [1.924, 4.155, 19.497], [3.398, 3.197, 22.267], [8.607, 7.81, 18.752], [8.5, 9.798, 18.35], [1.384, 9.56, 19.732], [1.648, 5.857, 23.371], [5.148, 4.612, 21.784], [3.398, 1.756, 23.794], [3.4, 9.815, 23.743], [1.997, 10.208, 13.441], [6.898, 1.758, 23.791], [8.646, 9.857, 21.782], [-0.178, 8.379, 20.102], [5.125, 9.575, 19.589], [8.65, 4.606, 21.781], [-0.101, 1.754, 23.797], [2.406, 1.4, 14.499], [5.92, 3.787, 15.86], [0.186, 0.623, 19.768], [8.649, 5.859, 23.365], [6.8, 3.467, 20.164], [-0.1, 8.443, 22.265], [1.651, 4.605, 21.786], [7.443, 2.231, 16.22], [8.452, 10.112, 13.633], [0.449, 9.076, 12.818], [1.779, 1.236, 16.687], [5.942, 0.252, 13.177], [0.511, 4.34, 9.982], [1.974, 3.565, 17.641], [7.58, 7.575, 16.931], [1.263, 9.628, 15.304], [5.42, 6.102, 19.365], [4.521, 7.306, 12.532], [3.365, 7.434, 16.345], [7.471, 4.757, 14.915], [3.233, 3.261, 13.306], [8.318, 9.841, 15.917], [1.701, 0.579, 11.664], [9.837, 5.678, 11.506], [9.253, 5.996, 15.822], [3.746, 9.4, 13.245], [7.112, 4.191, 12.685]]}, "run_times": ["melt and quench of 2 cells with the learned potential PET-MAD, 64 runs (164 atoms): 2,375 to 5,383 s each on 4 vCPUs (AMD EPYC, Intel Xeon).", "r²SCAN relaxation, 128 runs (164 atoms): 133 to 978 s each on 16 vCPUs (AMD EPYC, Intel Xeon).", "HSE06 single point, 4 runs (164 atoms): 462 to 799 s each on 16 vCPUs (AMD EPYC, Intel Xeon)."]}